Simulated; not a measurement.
{"material": "amorphous SiO₂/largely crystalline HfO₂ with an oxide layer of 50% Dy and 50% Sn", "family": "dipole layers between amorphous silica and largely crystalline hafnia", "design": {"dopant": "Sn", "codopant": "Dy", "share": 50}, "added_cations_1e14_per_cm2": {"Dy": 3.63, "Sn": 3.63}, "method": "Learned potentials made this structure. NEP89 quenched the two films, and PET-MAD relaxed them, and then, with every mass set to 25 u, melted the middle of the stack at 5000 K, held it at 3200 K for 4.5 ps, cooled it to 1400 K in 9 ps and then to 100 K, and relaxed it. r²SCAN in our DFT code at 500 eV (PAW, Γ point, dipole correction) then relaxed it for up to 12 steps, towards 0.12 eV/Å. Atoms tagged 0 stayed where the potentials put them, and those tagged 2 moved as one body. The undoped stacks' and crystalline oxides' values were calculated beforehand in our DFT code, with the same PAW files. A threshold shift is the vacuum step of a blank, which is the same stack with a layer of HfO₂, less this stack's. The learned potential is poor for open 4f shells, so it melted Y in place of Dy, and only the DFT relaxation tells the two apart. There Dy is trivalent, with its 4f electrons held in the core, so their levels are left out of the gap.", "check_against_measurements": "This method missed its check: for six elements, differences between mean shifts were 0.32 V off, where 0.25 was allowed and predicting no change gives 0.44. That supports a large change's direction, and not its size. The other quantities are unchecked. Measured with Dy alone, in other stacks: about −0.25 V from a 1 nm cap, of which an unknown share reached the interface (Van Elshocht et al., Journal of Vacuum Science and Technology B 27, 209, 2009). No measured shift was compared for Sn.", "limits": "There is no silicon channel, gate metal or fixed charge, and the layer was put at the interface by hand. The potentials have no explicit long-range electrostatics. PET-MAD's energies favour large dipoles more than r²SCAN's do, so it probably exaggerates differences between layers. The slab's free faces can set its gap. The melt's height is fixed by an assumed volume for each oxide, which the added thickness mostly repeats.", "note": "This is one small glass. Its step scatters from glass to glass by 0.6 to 1.2 V, depending on the layer, so only the mean of many is a prediction. A state's shares are as our DFT code divides it among the atoms, and another division would give other shares.", "caution": "Some of these results are doubtful; see the notes after them.", "zero_of_the_shifts": "The blank only adds HfO₂ to HfO₂, which should shift nothing, yet its vacuum step lies 0.26 ± 0.05 V from that of the stack with no layer, for an unknown cause. So the zero of these shifts is unsure by about that much, and those from the blank were mostly more negative than the measured ones. This layer's mean shift is negative from the blank and positive from the stack with no layer, so the calculation doesn't show which way it moves a threshold.", "threshold_shift_of_all_cells_V": {"mean": -0.231, "standard_error": 0.069, "cells": 121, "mean_from_the_stack_with_no_layer": 0.03}, "r2SCAN": {"vacuum_step_hafnia_less_silica_eV": -0.278, "slab_gap_eV": 1.019, "highest_filled_state_shares": {"O": 0.94, "Si": 0.0, "Hf": 0.06, "Sn": 0.0, "Dy": 0.0}, "lowest_empty_state_shares": {"O": 0.52, "Si": 0.03, "Hf": 0.0, "Sn": 0.44, "Dy": 0.0}, "threshold_shift_V": -1.552, "largest_force_left_eV_per_angstrom": 0.313, "dopants": {"Dy": {"effective_coordination_number": 5.78, "oxygen_bond_angstrom": 2.303, "share_of_its_oxygens_on_Si": 0.37, "share_of_its_oxygens_on_Hf": 0.58}, "Sn": {"effective_coordination_number": 4.14, "oxygen_bond_angstrom": 1.974, "share_of_its_oxygens_on_Si": 0.27, "share_of_its_oxygens_on_Hf": 0.53}}, "Si_O_Si_bridges": 43, "oxygens_on_one_Si": 10, "O_O_bonds": 0}, "structure_from_the_learned_potentials": {"cell_angstrom": [10.5, 10.5, 29.0], "elements": "O O Si O O Si O O O O Si Si O Si O O Si Si Si O Si O O O Si Si O O O O Si Si O O O O Si O O O O O Si O Si Si O Si O O O O Si O O O O O O O O Si O Si Si Si O O Si O O O O O Hf O O O O O O Hf Hf Hf Hf O Hf Hf O O O O O O O Hf O Hf O O O O O O Hf O Hf Hf O O Hf O Hf O O O O O Hf Hf Hf O O Hf O O O Hf O O O Hf Hf O O Hf O O O O Hf Hf O O O O O O O Sn O Sn Dy O O O Dy Sn O O Dy O O Sn Dy O", "tags": "1001110011011110011100101001010001101000000101000011000101100111111101012112212121111221111122222121122112221122212211111111222211122122121122221111111111111111111111", "positions_angstrom": [[0.299, 8.571, 12.832], [4.109, 6.675, 7.279], [1.584, 4.051, 7.802], [10.376, 0.537, 11.692], [5.112, 6.273, 11.016], [8.724, 4.011, 10.852], [2.352, 7.379, 5.526], [8.678, 5.124, 7.419], [3.422, 1.905, 10.025], [7.37, 4.875, 10.931], [1.629, 8.667, 6.246], [9.538, 5.779, 15.11], [2.271, 10.438, 12.67], [1.776, 9.378, 9.189], [5.915, 9.164, 11.782], [1.655, 8.47, 7.872], [7.398, 9.168, 8.335], [0.959, 7.08, 13.062], [6.744, 10.332, 11.085], [4.135, 1.876, 12.508], [3.836, 0.393, 6.104], [2.869, 3.189, 7.334], [1.504, 6.343, 11.673], [0.127, 3.354, 7.638], [1.091, 4.864, 10.962], [7.943, 5.652, 6.055], [7.91, 9.407, 5.235], [1.555, 0.46, 8.749], [6.96, 10.434, 7.415], [1.01, 9.031, 10.535], [5.672, 6.67, 7.699], [6.789, 10.482, 5.794], [5.194, 10.15, 5.554], [3.351, 9.648, 9.665], [4.226, 0.367, 14.657], [5.534, 3.272, 6.46], [0.905, 9.812, 11.981], [0.074, 8.82, 5.758], [6.182, 8.06, 8.394], [6.534, 6.389, 6.367], [7.602, 4.289, 5.183], [2.514, 9.981, 5.852], [3.943, 3.288, 6.105], [5.84, 1.102, 10.617], [9.007, 8.393, 5.961], [3.218, 1.021, 13.567], [3.984, 0.674, 7.709], [2.973, 6.073, 6.273], [8.116, 2.613, 7.086], [3.692, 1.853, 5.35], [8.976, 2.852, 12.018], [1.666, 4.499, 9.446], [9.042, 3.619, 7.934], [3.614, 4.779, 5.45], [7.008, 1.477, 5.15], [1.373, 3.756, 12.085], [8.846, 6.849, 5.408], [9.959, 5.032, 10.83], [9.102, 4.236, 14.96], [8.65, 8.45, 7.559], [5.913, 5.393, 8.667], [3.155, 0.695, 9.054], [7.785, 0.428, 12.188], [9.125, 1.254, 12.433], [4.674, 2.173, 11.022], [5.871, 5.067, 10.303], [8.176, 6.604, 15.39], [5.13, 3.664, 10.646], [7.038, 2.917, 5.92], [7.62, 9.745, 9.824], [1.665, 5.462, 7.024], [2.239, 2.029, 14.399], [0.431, 5.967, 23.844], [0.159, 2.295, 16.343], [2.568, 4.236, 19.749], [8.071, 7.708, 21.835], [5.35, 0.712, 22.03], [6.183, 0.771, 18.03], [8.115, 2.456, 23.79], [1.135, 7.75, 18.031], [0.425, 2.467, 23.849], [5.739, 0.664, 16.023], [2.708, 7.758, 19.656], [10.432, 5.909, 18.491], [5.234, 5.941, 18.284], [0.424, 9.469, 23.85], [6.823, 4.207, 23.417], [7.66, 7.705, 19.761], [9.075, 7.662, 18.194], [3.492, 1.323, 17.991], [9.569, 9.477, 16.367], [6.638, 5.931, 19.902], [8.071, 4.205, 21.832], [8.115, 9.453, 23.795], [5.35, 4.212, 22.027], [1.573, 7.718, 23.421], [0.1, 0.715, 22.033], [2.58, 0.649, 19.693], [2.821, 7.724, 21.834], [1.259, 4.153, 18.048], [9.209, 5.96, 20.166], [8.071, 0.704, 21.837], [5.35, 7.716, 22.029], [9.221, 2.49, 20.181], [5.182, 2.496, 18.547], [0.098, 7.717, 22.034], [4.235, 2.463, 22.316], [6.821, 7.708, 23.42], [6.719, 9.41, 19.953], [8.961, 0.889, 18.1], [1.571, 0.717, 23.424], [8.12, 5.952, 23.79], [9.486, 2.462, 22.318], [5.035, 2.603, 16.349], [5.674, 2.461, 23.844], [2.866, 9.469, 23.794], [6.682, 2.428, 19.986], [1.454, 2.482, 19.954], [7.813, 4.189, 19.728], [10.461, 9.43, 18.523], [10.472, 2.488, 18.538], [0.988, 0.65, 18.268], [3.849, 9.47, 20.137], [7.63, 0.627, 19.685], [2.822, 4.215, 21.831], [2.871, 5.967, 23.785], [2.869, 2.47, 23.793], [9.488, 5.961, 22.318], [6.781, 9.521, 15.678], [6.57, 7.505, 17.921], [3.986, 5.988, 20.154], [9.484, 9.464, 22.321], [6.82, 0.707, 23.421], [9.227, 9.501, 20.116], [5.678, 5.961, 23.841], [4.238, 5.964, 22.312], [9.188, 4.233, 18.221], [0.1, 4.212, 22.033], [1.43, 5.974, 19.858], [1.405, 9.372, 19.938], [1.576, 4.215, 23.419], [4.234, 9.465, 22.32], [5.673, 9.46, 23.848], [2.821, 0.721, 21.838], [3.662, 7.231, 17.896], [3.979, 2.466, 20.229], [5.886, 4.101, 13.925], [5.392, 5.645, 16.24], [10.313, 6.066, 13.69], [7.871, 8.18, 16.535], [3.873, 4.19, 18.2], [9.225, 0.926, 15.979], [2.214, 6.819, 16.229], [2.066, 7.328, 14.183], [9.64, 1.352, 13.972], [0.104, 6.038, 16.314], [0.435, 3.266, 13.938], [4.429, 7.872, 11.962], [6.49, 4.128, 18.097], [4.761, 7.171, 13.779], [6.942, 3.952, 15.786], [2.785, 4.801, 15.302], [8.703, 3.224, 9.446], [4.541, 5.354, 14.453], [2.748, 2.846, 16.498], [7.437, 1.72, 15.629]]}, "structure_after_r2SCAN": {"cell_angstrom": [10.5, 10.5, 29.0], "elements": "O O Si O O Si O O O O Si Si O Si O O Si Si Si O Si O O O Si Si O O O O Si Si O O O O Si O O O O O Si O Si Si O Si O O O O Si O O O O O O O O Si O Si Si Si O O Si O O O O O Hf O O O O O O Hf Hf Hf Hf O Hf Hf O O O O O O O Hf O Hf O O O O O O Hf O Hf Hf O O Hf O Hf O O O O O Hf Hf Hf O O Hf O O O Hf O O O Hf Hf O O Hf O O O O Hf Hf O O O O O O O Sn O Sn Dy O O O Dy Sn O O Dy O O Sn Dy O", "tags": "1001110011011110011100101001010001101000000101000011000101100111111101012112212121111221111122222121122112221122212211111111222211122122121122221111111111111111111111", "positions_angstrom": [[0.164, 8.556, 12.68], [4.109, 6.675, 7.279], [1.584, 4.051, 7.802], [10.257, 0.505, 11.472], [5.159, 6.391, 10.894], [8.742, 4.054, 10.815], [2.352, 7.379, 5.526], [8.678, 5.124, 7.419], [3.4, 1.991, 9.934], [7.389, 4.932, 10.933], [1.629, 8.667, 6.246], [9.448, 5.757, 14.823], [2.168, 10.382, 12.442], [1.755, 9.414, 9.149], [5.816, 9.301, 11.832], [1.655, 8.47, 7.872], [7.398, 9.168, 8.335], [0.913, 7.1, 12.881], [6.708, 10.414, 11.046], [4.055, 1.854, 12.422], [3.836, 0.393, 6.104], [2.869, 3.189, 7.334], [1.526, 6.394, 11.514], [0.127, 3.354, 7.638], [1.121, 4.897, 10.885], [7.943, 5.652, 6.055], [7.91, 9.407, 5.235], [1.524, 0.492, 8.698], [6.96, 10.434, 7.415], [0.889, 8.985, 10.396], [5.672, 6.67, 7.699], [6.789, 10.482, 5.794], [5.194, 10.15, 5.554], [3.294, 9.716, 9.688], [4.135, 0.096, 14.36], [5.534, 3.272, 6.46], [0.775, 9.786, 11.817], [0.074, 8.82, 5.758], [6.182, 8.06, 8.394], [6.534, 6.389, 6.367], [7.602, 4.289, 5.183], [2.514, 9.981, 5.852], [3.943, 3.288, 6.105], [5.784, 1.136, 10.536], [9.007, 8.393, 5.961], [3.121, 0.884, 13.385], [3.984, 0.674, 7.709], [2.973, 6.073, 6.273], [8.116, 2.613, 7.086], [3.692, 1.853, 5.35], [9.01, 2.897, 11.955], [1.712, 4.506, 9.403], [9.042, 3.619, 7.934], [3.614, 4.779, 5.45], [7.008, 1.477, 5.15], [1.442, 3.806, 12.006], [8.846, 6.849, 5.408], [9.987, 5.049, 10.724], [9.018, 4.211, 14.684], [8.65, 8.45, 7.559], [5.913, 5.393, 8.667], [3.116, 0.733, 9.027], [7.72, 0.528, 12.144], [9.12, 1.292, 12.305], [4.624, 2.214, 10.964], [5.902, 5.078, 10.285], [8.095, 6.612, 15.009], [5.108, 3.726, 10.68], [7.038, 2.917, 5.92], [7.568, 9.723, 9.846], [1.665, 5.462, 7.024], [2.156, 1.849, 14.258], [0.31, 5.868, 23.519], [0.082, 2.272, 16.094], [2.464, 4.165, 19.447], [7.95, 7.609, 21.51], [5.23, 0.614, 21.705], [6.143, 0.702, 17.66], [7.994, 2.357, 23.465], [1.063, 7.672, 17.705], [0.305, 2.368, 23.524], [5.658, 0.583, 15.709], [2.598, 7.672, 19.345], [10.33, 5.825, 18.192], [5.117, 5.815, 17.995], [0.303, 9.37, 23.526], [6.702, 4.108, 23.092], [7.556, 7.588, 19.44], [8.986, 7.611, 17.863], [3.486, 1.112, 17.677], [9.456, 9.422, 16.04], [6.516, 5.818, 19.588], [7.95, 4.106, 21.507], [7.994, 9.354, 23.471], [5.229, 4.113, 21.702], [1.452, 7.619, 23.096], [-0.02, 0.616, 21.708], [2.495, 0.529, 19.388], [2.7, 7.625, 21.51], [1.138, 4.092, 17.767], [9.085, 5.876, 19.827], [7.95, 0.605, 21.512], [5.229, 7.616, 21.704], [9.103, 2.407, 19.866], [5.089, 2.387, 18.243], [-0.022, 7.618, 21.71], [4.114, 2.364, 21.991], [6.701, 7.609, 23.095], [6.613, 9.297, 19.547], [8.888, 0.831, 17.789], [1.45, 0.618, 23.1], [7.999, 5.853, 23.465], [9.365, 2.363, 21.994], [4.882, 2.51, 15.938], [5.553, 2.362, 23.519], [2.746, 9.37, 23.47], [6.572, 2.318, 19.665], [1.368, 2.383, 19.614], [7.697, 4.088, 19.422], [10.385, 9.352, 18.203], [10.356, 2.422, 18.272], [0.937, 0.576, 17.902], [3.743, 9.365, 19.803], [7.537, 0.514, 19.384], [2.701, 4.116, 21.506], [2.751, 5.868, 23.46], [2.748, 2.371, 23.468], [9.367, 5.862, 21.993], [6.631, 9.384, 15.322], [6.493, 7.322, 17.555], [3.871, 5.86, 19.814], [9.363, 9.365, 21.997], [6.699, 0.608, 23.097], [9.122, 9.439, 19.773], [5.557, 5.862, 23.516], [4.118, 5.865, 21.988], [9.067, 4.146, 17.894], [-0.021, 4.113, 21.708], [1.316, 5.905, 19.552], [1.29, 9.288, 19.618], [1.455, 4.116, 23.094], [4.113, 9.366, 21.995], [5.552, 9.361, 23.523], [2.7, 0.622, 21.513], [3.583, 7.118, 17.59], [3.876, 2.356, 19.892], [5.874, 3.982, 13.602], [5.2, 5.393, 15.963], [10.299, 6.026, 13.446], [7.777, 8.126, 16.232], [3.744, 4.028, 17.869], [9.172, 0.878, 15.724], [2.16, 6.687, 15.966], [2.033, 7.396, 13.972], [9.72, 1.317, 13.799], [0.004, 5.985, 16.032], [0.485, 3.314, 13.856], [4.984, 7.677, 12.313], [6.392, 4.002, 17.772], [4.606, 6.78, 13.92], [6.926, 3.843, 15.544], [2.45, 4.546, 14.974], [8.648, 3.239, 9.433], [4.313, 4.761, 14.326], [2.509, 2.567, 16.374], [7.375, 1.63, 15.287]]}, "notes_on_the_results": {"known_limit": "Where our DFT code holds a lanthanide's 4f shell in the core, it uses pslibrary's PAW files with an added f projector. That projector was set by agreement with VASP, so a repeat in VASP isn't wholly independent. "}, "run_times": ["melt and quench of 2 cells with the learned potential PET-MAD, 64 runs (166 atoms): 2,540 to 7,335 s each on 4 vCPUs (AMD EPYC, Intel Xeon).", "r²SCAN relaxation in our DFT code, 127 runs (166 atoms): 110 to 2,167 s each on 16 vCPUs (AMD EPYC, Intel Xeon).", "HSE06 single point in our DFT code, 3 runs (166 atoms): 571 to 743 s each on 16 vCPUs (AMD EPYC)."]}